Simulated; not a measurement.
{"formula": "CaYSi3", "space_group": "Cmcm", "property": "electric field gradients and quadrupole couplings", "method": {"name": "r²SCAN", "program": "dft", "known_error": "In our tests on 74 crystals, 83 quadrupole couplings of various elements lay typically 10% from the measured ones, and within 25% four times in five, though small ones can be far off."}, "notes": ["The gradients are for atoms at rest. Vzz is the tensor's principal value of largest size. A coupling is the size of eQVzz/h, for the isotope's tabulated quadrupole moment Q (Stone, IAEA, INDC(NDS)-0833, 2021). A site's number counts its element's sites in the structure's order."], "caution": "Some of these results are doubtful; see the notes after them.", "values": {"sites": {"Ca": {"Vzz_1e21_V_per_m2": 0.65, "asymmetry": 0.92, "Vzz_axis": "along b (towards a neighbouring Si)", "isotope": "43Ca", "quadrupole_coupling_size_MHz": 0.644, "highest_NQR_line_MHz": 0.126}, "Y": {"Vzz_1e21_V_per_m2": -0.96, "asymmetry": 0.52}, "Si1": {"Vzz_1e21_V_per_m2": -2.99, "asymmetry": 0.07}, "Si2": {"Vzz_1e21_V_per_m2": -1.42, "asymmetry": 0.13}, "Si3": {"Vzz_1e21_V_per_m2": -2.38, "asymmetry": 0.24}}}, "structure": {"cell": {"a": 4.235, "b": 24.919, "c": 3.927}, "sites": [["Ca", "4c", 0, 0.2026, 0.25], ["Y", "4c", 0, 0.9316, 0.25], ["Si", "4c", 0, 0.3286, 0.25], ["Si", "4c", 0, 0.5238, 0.25], ["Si", "4c", 0, 0.617, 0.25]], "relaxed_in": "r²SCAN", "starting_structure": "a calculated one from the Alexandria database"}, "ground_state": {"method": "r²SCAN", "program": "dft", "energy_above_hull_meV_per_atom": 74, "magnetic_order": "none"}, "notes_on_the_results": {"notes": ["At Y, Si1, Si2 and Si3, a coarser mesh of k-points may change the gradient by up to a quarter, or by 0.04 × 10²¹ V/m² where it is small.", "Where the asymmetry is near 1, Vzz's sign and axis say little."]}, "run_times": {"this_property": ["r²SCAN single point with electric field gradients, 2 runs (10 atoms): 9 s (900 k-points) and 18 s (1,920 k-points) on 16 vCPUs (AMD EPYC)."]}}